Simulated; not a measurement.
{"formula": "CsNbB2O6", "space_group": "Pmn2_1", "property": "relaxed structure and ground state", "method": {"name": "PBE", "program": "VASP 6.6.1", "in_general": "The crystal is relaxed with density functional theory in VASP, a plane-wave PAW code, using PBE, a GGA functional, with spin. DFT starts from a learned potential's guess (PET-MAD or PET-OMat) where that lies near the starting structure, and from the starting structure too where the guess goes far. A few collinear magnetic orders are tried wherever a moment survives, and the relaxation keeps the starting symmetry unless such an order lowers it. All this is at 0 K, for perfectly ordered crystals, without zero-point energy, spin–orbit coupling, a Hubbard U or long-range dispersion forces. VASP gives the energies, forces and stresses, and our own optimiser moves the atoms and the cell, with the stress corrected for the finite cutoff."}, "values": {"volume_Å3_per_atom": 15.36, "density_g_per_cm3": 3.71, "formation_energy_eV_per_atom": -2.525, "band_gap_eV": 3.48, "least_direct_gap_eV": 3.64, "magnetic_order": "none"}, "structure": {"cell": {"a": 7.626, "b": 4.083, "c": 9.866}, "sites": [["Cs", "2a", 0, 0.0227, 0], ["Nb", "2a", 0, 0.3985, 0.3886], ["B", "4b", 0.1631, 0.5069, 0.6772], ["O", "2a", 0, 0.5233, 0.7438], ["O", "2a", 0, 0.9598, 0.3877], ["O", "4b", 0.1764, 0.4558, 0.5414], ["O", "4b", 0.1907, 0.453, 0.255]], "relaxed_in": "PBE", "starting_structure": "a measured one from the Crystallography Open Database", "before_relaxation": {"space_group": "Pmn2_1", "cell": {"a": 7.527, "b": 3.988, "c": 9.717}, "sites": [["Cs", "2a", 0, 0.073, 0], ["Nb", "2a", 0, 0.3852, 0.3913], ["B", "4b", 0.1633, 0.509, 0.6784], ["O", "2a", 0, 0.535, 0.7453], ["O", "2a", 0, 0.94, 0.3904], ["O", "4b", 0.1782, 0.446, 0.5432], ["O", "4b", 0.1902, 0.437, 0.2677]]}}, "measured": ["Measured at an unlisted temperature: a = 7.527 Å, b = 3.988 Å and c = 9.717 Å (Akella and Keszler, Journal of Solid State Chemistry, 1995; COD 1510644). The relaxed volume is 5.3% larger. In the measured cell, the relaxed fractional coordinates put every atom within 0.21 Å of its measured place."], "notes_on_the_results": {"notes": ["Relaxed CsNbB₂O₆: space group Pmn2_1, 20 atoms in the primitive cell, 15.36 Å³ per atom, 3.71 g/cm³", "Neighbours: Cs has 13 O at 3.17 to 3.90 Å [4 more O at 3.97 to 4.00 Å]. Nb has 6 O (5 at 1.79 to 2.03 and 1 at 2.29 Å) [NbO₆ octahedron, uneven bonds, angles 83 to 97°]. B has 3 O (2 at 1.36 and 1 at 1.41 Å). O1 has 2 B at 1.41 Å (124° apart) and 2 Cs at 3.25 Å. O2 has 2 Nb at 1.79 and 2.29 Å (180° apart). O3 has 1 B at 1.36 Å, 1 Nb at 2.03 Å (B–O–Nb 134°) and 2 Cs at 3.17 and 3.28 Å. O4 has 1 B at 1.36 Å, 1 Nb at 1.98 Å (B–O–Nb 172°) and 2 Cs at 3.40 and 3.72 Å. The shortest Cs–B distance is 3.65 Å.", "DFT ends in this structure both from the starting structure and from a learned potential's guess.", "Formation energy: −2.525 eV per atom, from bcc Cs (space group Im-3m), bcc Nb (space group Im-3m), α-rhombohedral B (space group R-3m) and O₂ molecules.", "Magnetism: no moments survive from a start with parallel spins.", "Band gap (PBE): 3.48 eV, indirect, from the zone-boundary point k = (0, 0.5, 0) to Γ. The least direct gap is 3.64 eV, at Γ. Here k is in the reciprocal axes of the conventional cell."]}, "run_times": {"this_calculation": ["VASP, PBE single point, 3 runs (20 atoms): from 67 s (16 k-points, spin-polarised, light settings) to 1.8 min (72 k-points) on 32 vCPUs, summing to 4.2 min.", "The learned potential PET-OMat, finite-difference Hessian to precondition DFT's relaxation, 2 runs (20 atoms): 9 to 10 s each on 4 vCPUs (AMD EPYC).", "VASP, PBE relaxation, 2 runs (20 atoms): 3.3 min (16 k-points, 7 steps) and 4.0 min (12 k-points, 5 steps) on 32 vCPUs (AMD EPYC).", "VASP, PBE single point with band energies (20 atoms, 36 k-points, bands at 103 k-points): 3.9 min on 32 vCPUs (Intel Xeon).", "Together these used 8.2 vCPU-hours."]}}